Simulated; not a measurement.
{"formula": "MgRu2Ga2", "space_group": "P4/mbm", "property": "orbital make-up of the electronic states", "method": {"name": "r²SCAN, with Löwdin's projections of the states", "program": "our DFT code", "known_error": "In our tests on 61 crystals, our DFT code and VASP agreed within 0.05 eV on a centre and 1 point on a share nine times in ten, but another choice of orbitals often changes a share by 10 to 60% of itself, and typically moves a centre by 0.1 eV, or by 0.3 for an early metal's d and 0.7 for a metal's p."}, "notes": ["Our DFT code projects the states on free atoms' orbitals, made orthogonal by Löwdin's method, and our own script averages over energy, so counts and shares are approximate.", "A shell's centre is the mean energy of the middle 80% of its filled states, over all its element's atoms, and its marks are the means around their 10% and 90% points. Its count includes its share of the bonds, so a formally empty shell has one too.", "Energies are from the Fermi level, and states are counted down to −12 eV, or −17 for Ga 4s and Ga 4p. A shell may have gaps between its marks, so its centre is a mean and needn't be a level. Weight in a distant band can pull a mark far out, and the centre too.", "Densities of states are of both spins, and are converged to about 5%, except beside narrow peaks and in dips. Those at the Fermi level are averaged over about 0.1 eV, so beside a steep edge they take in its tail.", "The rest of the states lies in shells that aren't named, such as most elements' outer s, or in no orbital, as between the atoms. Most metals' empty p shells aren't projected on, so their neighbours' counts and shares take in part of that weight."], "structure": {"cell": {"a": 6.88, "c": 3.17}, "sites": [["Mg", "2a", 0, 0, 0], ["Ru", "4g", 0.1479, 0.6479, 0], ["Ga", "4h", 0.3521, 0.8521, 0.5]], "relaxed_in": "r²SCAN", "starting_structure": "a calculated one from the Alexandria database"}, "values": {"filled_shells": {"Ru 4d": {"electrons_per_atom": 7.7, "centre_eV": -1.98, "lower_mark_eV": -4.4, "upper_mark_eV": -0.5}, "Ga 4s": {"electrons_per_atom": 1.1, "centre_eV": -6.97, "lower_mark_eV": -8.9, "upper_mark_eV": -3.9}, "Ga 4p": {"electrons_per_atom": 2.2, "centre_eV": -3.39, "lower_mark_eV": -6.9, "upper_mark_eV": -0.9}}, "states_at_the_fermi_level_per_eV_per_atom": 0.17, "mean_states_per_eV_per_atom_in_ranges_from_the_fermi_level": {"−1.5 to 0 eV": 0.93, "−0.3 to 0 eV": 0.42, "0 to 0.3 eV": 0.19, "0 to 1.5 eV": 0.34}, "shares_at_the_fermi_level_percent": {"Ru 4d": 69, "Ga 4p": 22, "Ga 4s": 1, "the rest": 8}, "states_at_the_fermi_level_per_eV_per_atom_of_its_element": {"Ru 4d": 0.3, "Ga 4s": 0.005, "Ga 4p": 0.094}}, "ground_state": {"method": "r²SCAN", "program": "our DFT code", "energy_above_hull_meV_per_atom": 57, "magnetic_order": "none"}, "notes_on_the_results": {"notes": ["Within 1.5 eV of the Fermi level the density of states, per eV and atom and averaged over about 0.1 eV, is highest (1.47) at −1.00 eV. It stays above half of that from −1.33 to −0.28 eV. Within 1.5 eV of the Fermi level it is lowest (0.16) at +0.10 eV.", "The remaining notes are on the crystal's structure and ground state.", "The crystal lies 57 meV per atom above another structure of this formula, one from OQMD in space group P4/mbm too but with its atoms arranged differently."]}, "run_times": {"this_property": ["Our DFT code, r²SCAN single point with density of states (10 atoms, 275 k-points, 2,100-point k-mesh for the density of states): 27 s on 16 vCPUs (Intel Xeon)."]}}